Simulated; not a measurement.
{"molecule": "MoPhCl5", "what": "The cross section and rate for the ionisation of pentachloro(phenyl)molybdenum by electrons, with its polarisability, in the gas", "formula": "C6H5Cl5Mo", "ligands": {"Ph": "phenyl"}, "about": "Each species is calculated as one molecule in vacuum, in its lowest form found. Molecules are chosen to fill series, and some have never been made.", "series": ["The ions of MoCl5X, in the gas"], "method": {"structure": "The lowest form found of the neutral, a singlet, from starts that the learned potential OrbMol-v2 proposed. It was relaxed in ωB97X-D3(BJ), in PySCF.", "cross_section": "The binary-encounter-Bethe (BEB) model of Kim and Rudd (Phys. Rev. A 50, 3954), a formula with no fitted constant, on the binding and kinetic energies of Hartree–Fock orbitals from PySCF 2.15.1. Those are in def2-TZVP. The level with the largest share (98%) of the orbital that ωB97X-D3(BJ)'s ion lacks is moved to ωB97M-V's vertical ionisation energy, as is any that lies above that, and the others keep Hartree–Fock's energies, which are often too deep. The rates depend strongly on those levels, so they're rougher than the peak. It's the total over all the ions that a collision gives, but leaves out excitation followed by autoionisation. Orbitals of like energies are listed together. Atoms beyond Ne have that basis uncontracted, and SBKJC core potentials, after Huo and Kim (Chem. Phys. Lett. 319, 576). Ionisation from those cores is left out.", "on_G₀W₀'s_levels": "The same sum, on ωB97X-D3(BJ)'s orbitals in that basis, with their binding energies from PySCF's G₀W₀ (density-fitted, by analytic continuation), and with no level moved. Each estimates a band of the photoelectron spectrum, without spin–orbit coupling, though beyond about 20 eV a real band often breaks up into satellites. Levels that DFT puts deeper than 40 eV only keep DFT's energies, and are marked so. A level's make-up is Löwdin's, in the free atoms' orbitals.", "dipole_and_polarisability": "ωB97M-V without its VV10 term, in PySCF, with all electrons in x2c-TZVPPall and diffuse functions. The polarisability is the electronic part alone, from the dipole in small static fields."}, "checks_against_measurements": ["On 1 measured peak cross section of a transition metal's compound, BEB on Hartree–Fock's levels is off by 0.30 Å² (2.0%), but that is too few to judge. BEB on G₀W₀'s levels is off by 9.7%.", "The rates, and the cross sections away from the peak, aren't checked.", "On 23 measured first photoelectron bands of transition metals' compounds (mostly closed shells), G₀W₀ is off by a mean of 0.25 eV (2.6%) and at most 0.7 eV, which passes the limit of 5% that was set beforehand. Their deeper levels aren't checked.", "On 16 measured polarisabilities (of hydrides, halides, three metallocenes and OsO4), ωB97M-V is off by a mean of 0.31 Å³ (3.6%), which passes the limit of 6% that was set beforehand, as do its trends. It had no case like this one, so this counts as unchecked."], "vertical_ionisation_energy_eV": {"ωB97M-V": 9.15, "PBE0-D3(BJ)": 8.99, "r²SCAN-D4": 8.83, "B2GP-PLYP-D3(BJ)": 9.12}, "Hartree–Fock_orbitals_[binding_eV,kinetic_eV,electrons]": [[9.8, 30.2, 2, "moved to the ionisation energy"], [10.0, 28.5, 2], [11.4, 31.3, 2], [11.6, 27.4, 2], [12.1, 30.8, 2], [12.2, 25.5, 2], [12.6, 25.3, 6], [13.4, 27.2, 2], [13.9, 25.6, 4], [14.4, 25.1, 2], [14.4, 35.5, 2], [15.2, 28.1, 4], [15.8, 24.1, 4], [16.1, 27.0, 2], [16.5, 32.5, 4], [16.9, 31.7, 2], [18.0, 36.6, 4], [19.9, 26.3, 2], [23.2, 39.4, 4], [28.4, 41.9, 4], [29.5, 16.6, 6], [29.8, 16.2, 2], [30.5, 15.0, 2], [32.2, 38.8, 2], [56.5, 50.9, 6], [88.3, 33.5, 2], [306.8, 435.9, 12]], "BEB_cross_section_Å²": {"10 eV": 0.147, "12 eV": 0.882, "15 eV": 3.8, "20 eV": 10.7, "30 eV": 20.5, "50 eV": 28.9, "70 eV": 30.6, "100 eV": 29.8, "200 eV": 23.5, "500 eV": 13.7, "1000 eV": 8.29}, "its_peak": {"eV": 74, "Å²": 30.6}, "BEB_rate_coefficient_for_Maxwellian_electrons_m³_per_s": {"kT = 2 eV": {"value": 6.3e-16, "with_the_methods'_highest_and_lowest_ionisation_energies": [6.3e-16, 6.8e-16]}, "kT = 3 eV": {"value": 5.5e-15, "with_the_methods'_highest_and_lowest_ionisation_energies": [5.5e-15, 5.7e-15]}, "kT = 5 eV": {"value": 3.8e-14, "with_the_methods'_highest_and_lowest_ionisation_energies": [3.8e-14, 3.9e-14]}, "kT = 10 eV": {"value": 2.1e-13, "with_the_methods'_highest_and_lowest_ionisation_energies": [2.1e-13, 2.1e-13]}}, "on_G₀W₀'s_levels": {"G₀W₀_levels_[binding_eV,kinetic_eV,electrons,make-up]": [[9.3, 32.0, 2, "80% C 2p"], [9.7, 30.5, 2, "93% C 2p"], [10.2, 32.4, 2, "74% Cl 3p"], [10.5, 28.6, 2, "92% Cl 3p"], [10.9, 31.0, 2, "75% Cl 3p"], [11.1, 25.8, 2, "98% Cl 3p"], [11.4, 25.6, 6, "94% Cl 3p"], [12.0, 28.6, 2, "72% Cl 3p, 20% C 2p"], [12.6, 26.0, 4, "78% Cl 3p"], [12.8, 37.6, 2, "66% C 2p, 28% H 1s"], [12.9, 24.7, 2, "55% Cl 3p, 35% C 2p"], [13.6, 29.1, 4, "58% Cl 3p, 20% C 2p"], [14.1, 26.3, 4, "52% Cl 3p, 24% Mo 4d"], [14.3, 28.4, 2, "40% Cl 3p, 39% C 2p"], [14.5, 31.8, 4, "52% Cl 3p, 30% Mo 4d"], [14.9, 31.7, 2, "58% C 2p, 20% H 1s"], [15.8, 36.8, 4, "62% C 2p"], [17.6, 26.5, 2, "60% C 2p, 25% H 1s"], [20.0, 39.9, 4, "52% C 2p, 30% C 2s"], [23.9, 43.1, 4, "58% C 2s, 27% C 2p"], [24.6, 16.5, 6, "92% Cl 3s"], [24.9, 16.4, 2, "90% Cl 3s"], [25.4, 15.6, 2, "75% Cl 3s"], [26.8, 38.7, 2, "69% C 2s"], [49.9, 50.6, 6, "98% Mo 4p", "DFT's"], [77.2, 33.5, 2, "97% Mo 4s", "DFT's"], [280.5, 435.4, 12, "99% C 1s", "DFT's"]], "BEB_cross_section_Å²": {"10 eV": 0.154, "12 eV": 1.61, "15 eV": 6.23, "20 eV": 14.9, "30 eV": 26.4, "50 eV": 35.2, "70 eV": 36.7, "100 eV": 35.2, "200 eV": 27.3, "500 eV": 15.7, "1000 eV": 9.46}, "its_peak": {"eV": 69, "Å²": 36.7}, "BEB_rate_coefficient_for_Maxwellian_electrons_m³_per_s": {"kT = 2 eV": 9.9e-16, "kT = 3 eV": 8.2e-15, "kT = 5 eV": 5.3e-14, "kT = 10 eV": 2.7e-13}, "agreement": "Its first level, at 9.33 eV, is 2% above ωB97M-V's vertical ionisation energy. Its peak is 20% above that on Hartree–Fock's levels, and its rate at kT = 3 eV is 50% above theirs."}, "in_ωB97M-V": {"dipole_moment_D": 3.07, "mean_polarisability_Å³": 30.3}, "atoms_in_ωB97X-D3(BJ)_Å": "Mo 0.000 0.000 0.000; C 0.482 -2.863 -1.401; C 0.561 -3.623 -2.567; C 0.164 -3.081 -3.793; C -0.317 -1.774 -3.848; C -0.409 -1.003 -2.684; C -0.002 -1.560 -1.464; H 0.806 -3.285 -0.449; H 0.940 -4.648 -2.516; H 0.225 -3.681 -4.704; H -0.642 -1.342 -4.798; H -0.797 0.015 -2.759; Cl -2.249 0.028 -0.308; Cl -0.438 -1.853 1.322; Cl -0.123 2.126 -0.808; Cl 2.152 -0.048 -0.684; Cl 0.693 0.770 2.004", "run_times": ["ωB97X-D3(BJ) relaxations of a neutral species, with its vibrations, and its single points in four functionals and with spin–orbit coupling, and its ions at that structure, its Hartree–Fock orbitals and its dipole in small fields, in PySCF (17 atoms): 1,511 s on 16 vCPUs (AMD EPYC).", "ωB97X-D3(BJ) single points of a neutral and its cation, with the neutral's Hartree–Fock orbitals and G0W0 levels, in PySCF (17 atoms): 678 s on 16 vCPUs (AMD EPYC)."]}